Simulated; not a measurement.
{"formula": "CuSn(PO4)2", "space_group": "P2_1/m", "property": "electronic permittivity and Born charges", "method": {"name": "HSE06 perturbation theory, with the ions held, on the structure from r²SCAN, in its magnetic order and averaged over that order's domains", "program": "dft", "known_error": "In our tests of HSE06 on 15 magnetic insulators, beside four in which it gave no value or didn't finish, the electronic permittivity was typically 6% from the measured one, and no crystal's mean error was much over 10%, except in two compounds of Eu, whose values were 20 and 51% too high."}, "notes": ["The indices and the reflectance, at normal incidence, hold well below the gap and above the vibrations, and the polarisability is by Clausius and Mossotti's relation. A single permittivity is a mean over directions, and the single index and the reflectance follow from the mean electronic permittivity. The principal indices are listed lowest first, and the birefringence is their spread.", "Tensors have x along a and y in the plane of a and b, and a Born tensor is that of the atom at its site's listed position, with a row for each direction of the field. An element's sites are numbered in the structure's order.", "The structure's stability wasn't tested in HSE06.", "The values leave out spin–orbit coupling.", "The remaining notes are on the crystal's structure and ground state.", "r²SCAN can choose the wrong magnetic order, or give one to a crystal that really has none."], "caution": "The crystal's structure or ground state is in some doubt; see the notes after the results.", "structure": {"cell": {"a": 4.905, "b": 5.986, "c": 9.867, "beta": 92.96}, "sites": [["Cu", "2e", 0.1236, 0.25, 0.2072], ["Sn", "2e", 0.4368, 0.25, 0.7162], ["P", "2e", 0.6157, 0.25, 0.4052], ["P", "2e", 0.8953, 0.25, 0.9063], ["O", "2e", 0.1964, 0.25, 0.875], ["O", "2e", 0.3086, 0.25, 0.3791], ["O", "2e", 0.6826, 0.25, 0.5595], ["O", "2e", 0.8667, 0.25, 0.0572], ["O", "4f", 0.2676, 0.5548, 0.1673], ["O", "4f", 0.2481, 0.5428, 0.6585]], "relaxed_in": "r²SCAN", "starting_structure": "a calculated one from the Materials Project"}, "values": {"electronic_permittivity": 2.95, "refractive_index": 1.72, "principal_refractive_indices": [1.666, 1.74, 1.749], "birefringence": 0.083, "reflectance_below_the_gap": 0.07, "electronic_polarisability_Å3_per_formula_unit": 13.6, "electronic_permittivity_tensor": [[2.8, 0, 0.08], [0, 3.03, 0], [0.08, 0, 3.03]], "born_charges_e": [{"site": "Cu", "mean": 2.27, "tensor": [[1.93, 0, 0.24], [0, 2.56, 0], [0.41, 0, 2.32]]}, {"site": "Sn", "mean": 4.22, "tensor": [[4.04, 0, -0.02], [0, 4.4, 0], [-0.13, 0, 4.22]]}, {"site": "P1", "mean": 3.72, "tensor": [[3.12, 0, -0.2], [0, 4.07, 0], [0.47, 0, 3.96]]}, {"site": "P2", "mean": 3.68, "tensor": [[3.75, 0, 0.68], [0, 3.18, 0], [-0.18, 0, 4.12]]}, {"site": "O1", "mean": -1.74, "tensor": [[-2.68, 0, 0.7], [0, -1.05, 0], [0.83, 0, -1.5]]}, {"site": "O2", "mean": -1.54, "tensor": [[-1.95, 0, -0.51], [0, -1.11, 0], [-0.75, 0, -1.55]]}, {"site": "O3", "mean": -1.77, "tensor": [[-1.1, 0, 0.09], [0, -1.14, 0], [0.09, 0, -3.08]]}, {"site": "O4", "mean": -1.65, "tensor": [[-1.14, 0, -0.34], [0, -1.05, 0], [-0.18, 0, -2.77]]}, {"site": "O5", "mean": -1.79, "tensor": [[-1.62, 0.09, -0.59], [0, -2.27, 0.38], [-0.51, 0.25, -1.49]]}, {"site": "O6", "mean": -1.8, "tensor": [[-1.37, -0.09, 0.27], [-0.23, -2.66, 0.69], [0.23, 0.5, -1.38]]}]}, "ground_state": {"method": "r²SCAN", "program": "dft", "energy_above_hull_meV_per_atom": 30, "magnetic_order": "antiferromagnetic"}, "notes_on_the_results": {"notes": ["The remaining notes are on the crystal's structure and ground state.", "Without a U, the gap in r²SCAN of a compound with moments on an open d shell can be several times too narrow."]}, "run_times": {"this_property": ["HSE06 single point (48 atoms, 8 k-points, spin-polarised): 3.1 min on 16 vCPUs (Intel Xeon).", "HSE06 DFPT permittivity and Born charges with their ground state (48 atoms, 8 k-points, further k-points of its own for the field's response, spin-polarised): 20 min on 32 vCPUs (Intel Xeon).", "Together these used 12 vCPU-hours."]}}